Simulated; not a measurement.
{"formula": "Ti4ZnIn3", "space_group": "P4/mmm", "property": "orbital make-up of the electronic states", "method": {"name": "r²SCAN, with Löwdin's projections of the states", "program": "our DFT code", "known_error": "In our tests on 61 crystals, our DFT code and VASP agreed within 0.05 eV on a centre and 1 point on a share nine times in ten, but another choice of orbitals often changes a share by 10 to 60% of itself, and typically moves a centre by 0.1 eV, or by 0.3 for an early metal's d and 0.7 for a metal's p."}, "notes": ["Our DFT code projects the states on free atoms' orbitals, made orthogonal by Löwdin's method, and our own script averages over energy, so counts and shares are approximate.", "A shell's centre is the mean energy of the middle 80% of its filled states, over all its element's atoms, and its marks are the means around their 10% and 90% points. Its count includes its share of the bonds, so a formally empty shell has one too.", "In our tests against measurement (in arXiv:1505.05245 and arXiv:2007.11150), r²SCAN put the d states of Zn and Cd 1.6 to 3.2 eV too high.", "Energies are from the Fermi level, and states are counted down to −17 eV. A shell may have gaps between its marks, so its centre is a mean and needn't be a level. Weight in a distant band can pull a mark far out, and the centre too.", "Densities of states are of both spins, and are converged to about 5%, except beside narrow peaks and in dips. Those at the Fermi level are averaged over about 0.1 eV, so beside a steep edge they take in its tail.", "The rest of the states lies in shells that aren't named, such as most elements' outer s, or in no orbital, as between the atoms. Most metals' empty p shells aren't projected on, so their neighbours' counts and shares take in part of that weight.", "These states are calculated without spin–orbit coupling, which would split In 5p.", "The remaining notes are on the crystal's structure and ground state.", "r²SCAN can give a metal moments that are too large, or that the real one lacks, and can choose the wrong order."], "values": {"filled_shells": {"Ti 3d": {"electrons_per_atom": 3.0, "centre_eV": -1.43, "lower_mark_eV": -4.0, "upper_mark_eV": -0.3}, "Zn 3d": {"electrons_per_atom": 9.9, "centre_eV": -7.36, "lower_mark_eV": -7.6, "upper_mark_eV": -7.1}, "In 5s": {"electrons_per_atom": 1.1, "centre_eV": -6.38, "lower_mark_eV": -9.1, "upper_mark_eV": -2.8}, "In 5p": {"electrons_per_atom": 2.5, "centre_eV": -3.23, "lower_mark_eV": -7.3, "upper_mark_eV": -1.1}}, "states_at_the_fermi_level_per_eV_per_atom": 0.48, "mean_states_per_eV_per_atom_in_ranges_from_the_fermi_level": {"−1.5 to 0 eV": 0.73, "−0.3 to 0 eV": 0.56, "0 to 0.3 eV": 0.55, "0 to 1.5 eV": 0.96}, "shares_at_the_fermi_level_percent": {"Ti 3d": 84, "In 5p": 8, "In 5s": 1, "the rest": 8}, "states_at_the_fermi_level_per_eV_per_atom_of_its_element": {"Ti 3d": 0.8, "Zn 3d": 0.012, "In 5s": 0.008, "In 5p": 0.098}}, "structure": {"cell": {"a": 2.952, "c": 16.686}, "sites": [["Ti", "2g", 0, 0, 0.1093], ["Ti", "2g", 0, 0, 0.3714], ["Zn", "1c", 0.5, 0.5, 0], ["In", "1d", 0.5, 0.5, 0.5], ["In", "2h", 0.5, 0.5, 0.2416]], "relaxed_in": "r²SCAN", "starting_structure": "a calculated one from the Alexandria database"}, "ground_state": {"method": "r²SCAN", "program": "our DFT code", "energy_above_hull_meV_per_atom": 16, "magnetic_order": "antiferromagnetic"}, "notes_on_the_results": {"notes": ["Within 1.5 eV of the Fermi level the density of states, per eV and atom and averaged over about 0.1 eV, is highest (1.59) at the upper end of that range. Within 1.5 eV of the Fermi level it is lowest (0.48) at the Fermi level."]}, "run_times": {"this_property": ["Our DFT code, r²SCAN single point with density of states (16 atoms, 432 k-points, 1,452-point k-mesh for the density of states, spin-polarised): 2.1 min on 16 vCPUs (AMD EPYC)."]}}